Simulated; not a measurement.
{"formula": "Fe6O5F7", "space_group": "C2", "property": "Bader charges", "method": {"name": "r²SCAN+U (U = 2.5 eV on Fe), with Bader's analysis of the density", "program": "our DFT code", "known_error": "In our tests on over 100 crystals, our DFT code's and VASP's mean charges of an element differed by 0.01 e in the median, and by about 0.3 e at most, in perchlorates, where our DFT code's match a calculation with all the electrons."}, "notes": ["Sites are numbered by element in the order of the structure's list, and are given only where an element's atoms differ by 0.05 e or more.", "A Bader charge is not an oxidation state: in a salt it's usually smaller, and in an alloy it also counts how the atoms share the space.", "Our own script averages the atoms' charges, and gives any maximum of the density on a bond between two like atoms of a non-metal or metalloid to those atoms.", "The remaining notes are on the crystal's structure and ground state.", "In our tests on five chlorides and bromides, the gap in r²SCAN with a U was up to 1.5 eV too narrow. We have tested no fluoride, whose gap may be several eV too narrow.", "r²SCAN+U can choose the wrong magnetic order, or give one to a crystal that really has none."], "values": {"mean_charges_e": {"Fe": 1.92, "O": -1.21, "F": -0.79}, "charges_of_unlike_sites_e": {"Fe1": 2.0, "Fe2": 1.57, "Fe3": 1.98, "Fe4": 2.01}, "mean_basin_volumes_Å3": {"Fe": 8.1, "O": 13.4, "F": 12.3}}, "structure": {"cell": {"a": 6.475, "b": 6.797, "c": 9.166, "beta": 90.49}, "sites": [["Fe", "2a", 0, 0, 0], ["Fe", "2b", 0, 0.5337, 0.5], ["Fe", "4c", 0.0122, 0.0385, 0.6548], ["Fe", "4c", 0.0347, 0.544, 0.1591], ["O", "2a", 0, 0.7243, 0], ["O", "4c", 0.1808, 0.034, 0.8352], ["O", "4c", 0.1994, 0.0374, 0.4964], ["F", "2a", 0, 0.3348, 0], ["F", "4c", 0.0078, 0.3348, 0.3156], ["F", "4c", 0.0069, 0.7384, 0.3193], ["F", "4c", 0.2138, 0.0288, 0.1651]], "relaxed_in": "r²SCAN+U (U = 2.5 eV on Fe)", "starting_structure": "a calculated one from the Materials Project"}, "ground_state": {"method": "r²SCAN+U", "program": "our DFT code", "energy_above_hull_meV_per_atom": 34, "magnetic_order": "ferrimagnetic"}, "run_times": {"this_property": ["Our DFT code, r²SCAN+U single point with Bader charges (18 atoms, 192 k-points, spin-polarised): 67 s on 16 vCPUs (AMD EPYC)."]}}